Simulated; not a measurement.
{"formula": "CaLaRh2Al", "space_group": "Imm2", "property": "electric field gradients and quadrupole couplings", "method": {"name": "r²SCAN", "program": "dft", "known_error": "In our tests on 74 crystals, 83 quadrupole couplings of various elements lay typically 10% from the measured ones, and within 25% four times in five, though small ones can be far off."}, "notes": ["The gradients are for atoms at rest. Vzz is the tensor's principal value of largest size. A coupling is the size of eQVzz/h, for the isotope's tabulated quadrupole moment Q (Stone, IAEA, INDC(NDS)-0833, 2021)."], "caution": "Some of these results are doubtful; see the notes after them.", "values": {"sites": {"Ca": {"Vzz_1e21_V_per_m2": -2.67, "asymmetry": 0.39, "isotope": "43Ca", "quadrupole_coupling_size_MHz": 2.63, "highest_NQR_line_MHz": 0.555}, "La": {"Vzz_1e21_V_per_m2": -8.74, "asymmetry": 0.09, "isotope": "139La", "quadrupole_coupling_size_MHz": 43.5, "highest_NQR_line_MHz": 9.32}, "Rh": {"Vzz_1e21_V_per_m2": -12.6, "asymmetry": 0.55}, "Al": {"Vzz_1e21_V_per_m2": 3.92, "asymmetry": 0.39, "Vzz_axis": "along c", "isotope": "27Al", "quadrupole_coupling_size_MHz": 13.9, "highest_NQR_line_MHz": 4.05}}}, "structure": {"cell": {"a": 4.029, "b": 5.92, "c": 8.989}, "sites": [["Ca", "2a", 0, 0, 0], ["La", "2a", 0, 0, 0.3901], ["Rh", "4d", 0, 0.2499, 0.7032], ["Al", "2b", 0, 0.5, 0.1982]], "relaxed_in": "r²SCAN", "starting_structure": "a guess, made by putting other elements into another crystal's structure, and relaxing or resizing it with learned potentials"}, "ground_state": {"method": "r²SCAN", "program": "dft", "energy_above_hull_meV_per_atom": 12, "magnetic_order": "none"}, "notes_on_the_results": {"notes": ["By Löwdin's projections, Al's p orbital along the axis of Vzz holds 0.66 electrons, and the two across it 0.76 each on average. These counts move charge from anions to cations, so they compare only between sites with like neighbours, and to about 0.03 electron. In our tests an imbalance of under 0.2 electron followed the gradient poorly.", "At Ca, La and Rh, a coarser mesh of k-points may change the gradient by up to a quarter, or by 0.04 × 10²¹ V/m² where it is small."]}, "run_times": {"this_property": ["r²SCAN single point with electric field gradients (5 atoms, 3,600 k-points): 22 s on 16 vCPUs (AMD EPYC).", "r²SCAN single point with electric field gradients (5 atoms, 1,728 k-points): 35 s on 4 vCPUs (AMD EPYC).", "r²SCAN single point (5 atoms, 864 k-points): 30 s on 4 vCPUs (AMD EPYC).", "Together these used 10 vCPU-minutes."]}}